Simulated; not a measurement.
{"material": "amorphous SiO₂/largely crystalline HfO₂ with an oxide layer of 75% Pa and 25% In", "family": "dipole layers between amorphous silica and largely crystalline hafnia", "design": {"dopant": "In", "codopant": "Pa", "share": 75}, "added_cations_1e14_per_cm2": {"In": 1.81, "Pa": 5.44}, "method": "Learned potentials made this structure. NEP89 quenched the two films, and PET-MAD relaxed them, and then, with every mass set to 25 u, melted the middle of the stack at 5000 K, held it at 3200 K for 4.5 ps, cooled it to 1400 K in 9 ps and then to 100 K, and relaxed it. r²SCAN at 500 eV (PAW, Γ point, dipole correction) then relaxed it for up to 12 steps, towards 0.12 eV/Å. Atoms tagged 0 stayed where the potentials put them, and those tagged 2 moved as one body. The undoped stacks' and crystalline oxides' values were calculated beforehand in the DFT code, with the same PAW files. A threshold shift is the vacuum step of a blank, which is the same stack with a layer of HfO₂, less this stack's.", "check_against_measurements": "This method missed its check: for six elements, differences between mean shifts were 0.32 V off, where 0.25 was allowed and predicting no change gives 0.44. That supports a large change's direction, and not its size. The other quantities are unchecked. No measured shift was compared for In. No measured shift was compared for Pa.", "limits": "There is no silicon channel, gate metal or fixed charge, and the layer was put at the interface by hand. The potentials have no explicit long-range electrostatics. PET-MAD's energies favour large dipoles more than r²SCAN's do, so it probably exaggerates differences between layers. The slab's free faces can set its gap. The melt's height is fixed by an assumed volume for each oxide, which the added thickness mostly repeats.", "note": "This is one small glass. Its step scatters from glass to glass by 0.6 to 1.2 V, depending on the layer, so only the mean of many is a prediction. A state's shares are as the DFT code divides it among the atoms, and another division would give other shares.", "zero_of_the_shifts": "The blank only adds HfO₂ to HfO₂, which should shift nothing, yet its vacuum step lies 0.26 ± 0.05 V from that of the stack with no layer, for an unknown cause. So the zero of these shifts is unsure by about that much, and those from the blank were mostly more negative than the measured ones. This layer's mean shift is negative from the blank and positive from the stack with no layer, so the calculation doesn't show which way it moves a threshold.", "threshold_shift_of_all_cells_V": {"mean": -0.176, "standard_error": 0.06, "cells": 127, "mean_from_the_stack_with_no_layer": 0.085}, "r2SCAN": {"vacuum_step_hafnia_less_silica_eV": -1.74, "slab_gap_eV": 3.013, "highest_filled_state_shares": {"O": 0.9, "Si": 0.01, "Hf": 0.02, "In": 0.01, "Pa": 0.07}, "lowest_empty_state_shares": {"O": 0.13, "Si": 0.0, "Hf": 0.02, "In": 0.0, "Pa": 0.85}, "threshold_shift_V": -0.082, "largest_force_left_eV_per_angstrom": 0.072, "dopants": {"In": {"effective_coordination_number": 4.52, "oxygen_bond_angstrom": 2.122, "share_of_its_oxygens_on_Si": 0.3, "share_of_its_oxygens_on_Hf": 0.4}, "Pa": {"effective_coordination_number": 5.98, "oxygen_bond_angstrom": 2.208, "share_of_its_oxygens_on_Si": 0.11, "share_of_its_oxygens_on_Hf": 0.59}}, "Si_O_Si_bridges": 45, "oxygens_on_one_Si": 6, "O_O_bonds": 0}, "structure_from_the_learned_potentials": {"cell_angstrom": [10.5, 10.5, 30.0], "elements": "O O Si O O O O O O Si Si Si Si O O Si O Si O O O Si Si O O Si O O Si O O O O Si O Si Si O O Si O O O O O O O O Si O O O Si O O O O Si Si Si Si O Si Si O O O O O Si O O Hf O O Hf O Hf Hf O O O Hf Hf O O Hf O Hf O Hf O O O Hf O Hf O O O O O Hf O O O O O O O O O O O O O O O O Hf O O Hf Hf O O O Hf O O Hf Hf O O O Hf O O Hf Hf O Hf Hf Hf O In O Pa O O O O O In Pa O O Pa Pa O O O Pa O O O Pa O O O", "tags": "11001001010010001110111011101010100111100110100101100101011000010011101021212121212121112222221211111221222211121111211111121122221122221221212211111111111111111111111111", "positions_angstrom": [[10.177, 3.07, 20.7], [4.48, 8.581, 10.031], [0.344, 5.976, 6.342], [9.718, 9.804, 5.53], [4.067, 2.95, 10.623], [4.152, 6.838, 8.028], [7.251, 0.693, 5.414], [8.756, 3.962, 11.328], [0.529, 8.757, 7.649], [7.186, 10.251, 11.477], [0.458, 9.596, 9.021], [3.5, 6.407, 6.601], [5.414, 5.716, 11.85], [6.832, 5.11, 6.892], [0.654, 3.058, 8.073], [5.507, 4.121, 6.76], [6.974, 10.31, 9.878], [9.536, 8.337, 11.324], [7.935, 5.531, 9.329], [6.113, 8.684, 8.034], [0.874, 2.536, 10.649], [5.273, 3.693, 9.837], [8.282, 5.49, 10.94], [4.323, 5.068, 6.144], [5.856, 6.242, 14.627], [1.7, 9.545, 11.66], [9.552, 6.395, 16.757], [5.189, 3.599, 8.268], [0.172, 2.074, 9.3], [5.562, 2.706, 5.888], [7.03, 5.76, 11.96], [8.28, 10.356, 7.618], [7.738, 1.265, 11.841], [6.818, 10.139, 8.301], [4.544, 0.043, 5.498], [1.086, 2.133, 12.214], [3.851, 3.091, 12.226], [5.748, 9.733, 12.081], [9.68, 9.025, 9.845], [5.759, 1.071, 6.051], [3.595, 9.379, 7.648], [4.83, 7.165, 12.178], [6.65, 2.988, 10.264], [9.48, 6.137, 7.271], [1.54, 0.573, 12.132], [8.721, 3.647, 7.622], [3.735, 7.748, 5.639], [1.717, 9.364, 10.036], [0.486, 8.895, 6.014], [9.087, 1.97, 9.684], [9.311, 6.723, 11.215], [1.92, 6.02, 6.819], [4.563, 8.34, 8.452], [4.464, 1.806, 12.961], [1.916, 9.595, 5.57], [5.159, 5.244, 10.318], [0.292, 7.362, 5.445], [4.578, 8.672, 11.64], [8.086, 2.532, 10.834], [8.717, 0.44, 6.146], [3.476, 9.358, 6.02], [0.119, 4.393, 5.863], [10.071, 3.192, 6.857], [7.184, 3.009, 16.006], [9.642, 1.796, 6.144], [0.574, 0.648, 8.645], [3.14, 9.096, 12.234], [0.419, 8.635, 12.142], [4.589, 4.538, 12.729], [8.234, 5.179, 7.759], [8.255, 9.114, 11.965], [5.866, 0.78, 7.648], [6.657, 5.8, 23.059], [7.781, 8.629, 15.393], [4.908, 6.913, 22.768], [5.113, 9.291, 16.875], [6.655, 4.427, 24.531], [5.014, 4.264, 20.429], [1.409, 3.136, 24.159], [6.717, 0.331, 20.896], [3.158, 4.427, 24.53], [8.361, 0.302, 18.666], [8.408, 8.386, 24.155], [3.156, 1.2, 19.015], [1.41, 9.641, 22.572], [3.134, 5.975, 16.311], [8.434, 4.171, 20.456], [10.12, 0.307, 20.861], [3.156, 5.8, 23.056], [3.157, 9.677, 24.531], [10.158, 0.553, 23.055], [10.158, 4.429, 24.532], [3.158, 1.986, 24.586], [6.658, 7.236, 24.584], [1.281, 9.396, 20.49], [1.409, 4.391, 22.575], [6.559, 6.855, 19.176], [3.333, 8.789, 17.651], [1.652, 0.98, 15.051], [9.549, 6.391, 14.197], [1.221, 5.298, 18.699], [8.406, 4.391, 22.576], [8.408, 3.136, 24.159], [6.583, 5.59, 20.938], [10.158, 1.988, 24.583], [3.157, 7.236, 24.582], [4.908, 1.664, 22.768], [10.158, 7.239, 24.583], [8.503, 2.752, 18.998], [3.221, 10.469, 20.766], [10.065, 8.308, 20.482], [8.406, 9.641, 22.571], [1.807, 2.55, 19.536], [0.21, 2.016, 17.296], [2.288, 3.18, 12.614], [8.216, 5.55, 18.98], [8.407, 6.915, 22.767], [6.827, 8.288, 20.679], [2.006, 7.668, 19.899], [6.71, 1.708, 19.16], [8.465, 1.992, 15.626], [6.719, 3.081, 20.683], [10.231, 1.666, 19.138], [6.657, 0.55, 23.058], [1.322, 0.003, 18.82], [3.159, 5.116, 20.851], [10.157, 9.679, 24.525], [1.409, 8.386, 24.155], [4.907, 9.638, 22.574], [1.409, 1.668, 22.768], [8.413, 9.501, 20.297], [1.29, 4.296, 20.46], [4.909, 4.389, 22.573], [6.658, 1.986, 24.584], [6.658, 9.677, 24.53], [4.908, 8.384, 24.157], [7.737, 4.53, 16.028], [8.407, 1.667, 22.767], [3.157, 0.55, 23.059], [0.082, 2.308, 15.331], [1.407, 6.916, 22.766], [5.125, 9.424, 20.509], [10.157, 5.801, 23.059], [4.909, 3.135, 24.157], [5.061, 5.348, 18.754], [4.577, 4.797, 15.105], [3.851, 9.652, 15.283], [0.8, 6.232, 15.264], [10.152, 5.584, 20.883], [5.941, 3.038, 14.965], [6.482, 2.529, 17.393], [3.43, 1.008, 17.104], [1.447, 8.082, 14.766], [8.174, 10.456, 16.333], [10.042, 6.826, 18.754], [6.113, 0.27, 15.996], [4.624, 2.444, 19.568], [7.717, 6.614, 15.473], [4.15, 1.382, 15.049], [5.318, 10.402, 18.725], [4.656, 7.707, 19.69], [10.413, 2.301, 13.273], [3.073, 6.699, 18.304], [3.316, 3.233, 15.274], [10.156, 9.95, 16.282], [0.556, 4.223, 15.455], [1.654, 9.665, 16.269], [8.29, 8.122, 18.668], [1.121, 7.624, 17.371], [6.003, 7.528, 17.273]]}, "structure_after_r2SCAN": {"cell_angstrom": [10.5, 10.5, 30.0], "elements": "O O Si O O O O O O Si Si Si Si O O Si O Si O O O Si Si O O Si O O Si O O O O Si O Si Si O O Si O O O O O O O O Si O O O Si O O O O Si Si Si Si O Si Si O O O O O Si O O Hf O O Hf O Hf Hf O O O Hf Hf O O Hf O Hf O Hf O O O Hf O Hf O O O O O Hf O O O O O O O O O O O O O O O O Hf O O Hf Hf O O O Hf O O Hf Hf O O O Hf O O Hf Hf O Hf Hf Hf O In O Pa O O O O O In Pa O O Pa Pa O O O Pa O O O Pa O O O", "tags": "11001001010010001110111011101010100111100110100101100101011000010011101021212121212121112222221211111221222211121111211111121122221122221221212211111111111111111111111111", "positions_angstrom": [[10.78, 3.115, 20.768], [4.504, 8.559, 10.035], [0.344, 5.976, 6.342], [9.718, 9.804, 5.53], [4.217, 2.933, 10.688], [4.152, 6.838, 8.028], [7.251, 0.693, 5.414], [8.845, 3.974, 11.344], [0.529, 8.757, 7.649], [7.197, 10.279, 11.465], [0.458, 9.596, 9.021], [3.5, 6.407, 6.601], [5.503, 5.741, 11.802], [6.832, 5.11, 6.892], [0.654, 3.058, 8.073], [5.507, 4.121, 6.76], [6.982, 10.335, 9.873], [9.556, 8.362, 11.324], [7.984, 5.539, 9.332], [6.113, 8.684, 8.034], [0.953, 2.538, 10.68], [5.344, 3.706, 9.831], [8.366, 5.493, 10.927], [4.323, 5.068, 6.144], [6.389, 6.407, 14.752], [1.747, 9.513, 11.633], [10.068, 6.441, 16.895], [5.189, 3.599, 8.268], [0.231, 2.08, 9.324], [5.562, 2.706, 5.888], [7.104, 5.763, 11.912], [8.28, 10.356, 7.618], [7.758, 1.288, 11.841], [6.818, 10.139, 8.301], [4.544, 0.043, 5.498], [1.271, 2.104, 12.228], [4.07, 3.094, 12.296], [5.759, 9.755, 12.066], [9.679, 9.04, 9.844], [5.759, 1.071, 6.051], [3.595, 9.379, 7.648], [4.94, 7.177, 12.204], [6.756, 3.051, 10.216], [9.48, 6.137, 7.271], [1.698, 0.55, 12.073], [8.721, 3.647, 7.622], [3.735, 7.748, 5.639], [1.726, 9.32, 10.015], [0.486, 8.895, 6.014], [9.154, 1.971, 9.718], [9.372, 6.742, 11.22], [1.92, 6.02, 6.819], [4.563, 8.34, 8.452], [4.816, 1.916, 13.068], [1.916, 9.595, 5.57], [5.192, 5.265, 10.29], [0.292, 7.362, 5.445], [4.618, 8.664, 11.637], [8.149, 2.555, 10.844], [8.717, 0.44, 6.146], [3.476, 9.358, 6.02], [0.119, 4.393, 5.863], [10.071, 3.192, 6.857], [7.663, 3.188, 16.175], [9.642, 1.796, 6.144], [0.574, 0.648, 8.645], [3.152, 8.981, 12.218], [0.422, 8.697, 12.149], [4.754, 4.592, 12.766], [8.234, 5.179, 7.759], [8.261, 9.132, 11.949], [5.866, 0.78, 7.648], [7.245, 5.78, 23.148], [7.809, 8.889, 15.924], [5.496, 6.894, 22.856], [5.806, 9.345, 16.794], [7.244, 4.407, 24.62], [5.576, 4.257, 20.535], [1.998, 3.117, 24.248], [7.296, 0.338, 20.974], [3.747, 4.408, 24.618], [8.905, 0.31, 18.714], [8.997, 8.367, 24.243], [3.742, 1.204, 19.094], [1.999, 9.622, 22.661], [3.608, 6.079, 16.331], [9.009, 4.167, 20.548], [10.696, 0.333, 20.939], [3.745, 5.78, 23.145], [3.746, 9.657, 24.62], [10.746, 0.534, 23.144], [10.746, 4.41, 24.62], [3.747, 1.967, 24.674], [7.247, 7.217, 24.672], [1.852, 9.439, 20.568], [1.998, 4.371, 22.664], [7.148, 6.854, 19.312], [3.983, 8.76, 17.612], [2.31, 1.1, 15.121], [9.892, 6.71, 14.431], [1.853, 5.374, 18.788], [8.995, 4.372, 22.665], [8.997, 3.116, 24.247], [7.149, 5.584, 21.033], [10.746, 1.968, 24.672], [3.746, 7.216, 24.67], [5.496, 1.645, 22.857], [10.746, 7.22, 24.671], [9.07, 2.732, 19.122], [3.788, 10.467, 20.85], [10.628, 8.349, 20.585], [8.995, 9.621, 22.66], [2.41, 2.558, 19.66], [0.793, 2.236, 17.41], [2.503, 3.102, 12.641], [8.828, 5.58, 19.117], [8.996, 6.896, 22.856], [7.385, 8.31, 20.766], [2.489, 7.742, 19.854], [7.261, 1.735, 19.253], [8.971, 2.223, 15.801], [7.288, 3.088, 20.78], [10.848, 1.725, 19.22], [7.246, 0.531, 23.147], [1.87, 0.026, 18.864], [3.748, 5.151, 20.964], [10.746, 9.66, 24.613], [1.998, 8.367, 24.244], [5.496, 9.618, 22.662], [1.998, 1.648, 22.857], [8.976, 9.519, 20.371], [1.91, 4.327, 20.53], [5.497, 4.369, 22.662], [7.247, 1.967, 24.673], [7.247, 9.658, 24.618], [5.497, 8.364, 24.246], [8.118, 4.738, 16.274], [8.996, 1.648, 22.856], [3.746, 0.531, 23.148], [0.639, 2.353, 15.418], [1.996, 6.897, 22.855], [5.694, 9.449, 20.58], [10.745, 5.782, 23.148], [5.497, 3.116, 24.246], [5.586, 5.349, 18.873], [5.071, 4.944, 15.138], [4.428, 9.796, 15.338], [1.24, 6.358, 15.448], [10.766, 5.61, 20.96], [6.457, 3.203, 15.078], [6.983, 2.709, 17.569], [3.867, 1.036, 17.186], [1.891, 8.238, 14.876], [8.712, 10.688, 16.474], [10.676, 6.856, 18.928], [6.575, 0.587, 16.141], [5.186, 2.443, 19.677], [8.179, 6.77, 15.691], [4.712, 1.556, 15.192], [5.864, 10.404, 18.776], [5.178, 7.708, 19.852], [10.697, 2.227, 13.399], [3.786, 6.771, 18.345], [3.844, 3.368, 15.421], [10.721, 10.355, 16.136], [1.036, 4.314, 15.344], [2.235, 9.783, 16.306], [8.87, 8.108, 18.787], [1.647, 7.701, 17.386], [6.41, 7.427, 17.476]]}, "run_times": ["melt and quench of 2 cells with the learned potential PET-MAD, 64 runs (170 atoms): 4,447 to 6,312 s each on 4 vCPUs (AMD EPYC).", "r²SCAN relaxation, 128 runs (170 atoms): 335 to 3,341 s each on 16 vCPUs (AMD EPYC, Intel Xeon).", "HSE06 single point, 4 runs (170 atoms): 583 to 734 s each on 16 vCPUs (AMD EPYC)."]}